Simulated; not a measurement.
{"formula": "Be3Mn4Si3O12S", "space_group": "P-43n", "property": "cell", "units": {"volume": "Å³ per atom", "a": "Å"}, "notes": ["A calculated cell leaves out zero-point and thermal expansion, unless its method names them.", "The starting structure is a calculated one from the Materials Project, with 46 atoms in the primitive cell.", "The ground states with a U are in r²SCAN+U (U = 1.7 eV on Mn) and PBE+U (U = 3.9 eV on Mn).", "Each ground state has the lowest of a few collinear magnetic orders, which needn't be the real crystal's.", "A method without structure_from relaxed the crystal itself. Its time sums all of its runs on this crystal, with any search of magnetic orders. A method with structure_from starts from that ground state, whose runs its time leaves out, and so does one with relaxed_again_from, which then relaxes the crystal by its own method. Runs on elements and free atoms, which many crystals share, are mostly left out too. Machines differ, so like runs' times can differ severalfold. K-points are counted before symmetry."], "caution": "Some of these results are doubtful; see the notes after them.", "calculated": {"the local density approximation": [{"method": "LDA", "program": "our DFT code", "values": {"volume": 11.62, "a": 8.116}, "magnetic_order": "antiferromagnetic", "vCPU_hours": 4.1, "longest_run": "Our DFT code, LDA single point with band energies (46 atoms, 5×5×5 k-mesh, bands at 71 k-points, spin-polarised): 4.7 min on 16 vCPUs (Intel Xeon)"}], "GGAs": [{"method": "AM05", "program": "VASP 6.6.1", "values": {"volume": 12.18, "a": 8.244}, "magnetic_order": "antiferromagnetic"}, {"method": "BLYP", "program": "our DFT code", "values": {"volume": 12.75, "a": 8.371}, "magnetic_order": "antiferromagnetic", "vCPU_hours": 3.7, "longest_run": "Our DFT code, BLYP single point with band energies (46 atoms, 5×5×5 k-mesh, bands at 71 k-points, spin-polarised): 2.7 min on 16 vCPUs (Intel Xeon)"}, {"method": "PBE", "program": "our DFT code", "values": {"volume": 12.46, "a": 8.307}, "magnetic_order": "antiferromagnetic", "vCPU_hours": 4.2, "longest_run": "Our DFT code, PBE single point with band energies (46 atoms, 5×5×5 k-mesh, bands at 71 k-points, spin-polarised): 3.1 min on 16 vCPUs (Intel Xeon)"}, {"method": "PBEsol", "program": "our DFT code", "values": {"volume": 12.06, "a": 8.217}, "magnetic_order": "antiferromagnetic", "vCPU_hours": 4.7, "longest_run": "Our DFT code, PBEsol single point with band energies (46 atoms, 5×5×5 k-mesh, bands at 39 k-points, spin-polarised): 4.3 min on 16 vCPUs (Intel Xeon)"}, {"method": "revPBE", "program": "our DFT code", "values": {"volume": 12.77, "a": 8.375}, "magnetic_order": "antiferromagnetic", "vCPU_hours": 3.8, "longest_run": "Our DFT code, revPBE single point with band energies (46 atoms, 5×5×5 k-mesh, bands at 71 k-points, spin-polarised): 1.9 min on 16 vCPUs (AMD EPYC)"}, {"method": "RPBE", "program": "our DFT code", "values": {"volume": 12.86, "a": 8.395}, "magnetic_order": "antiferromagnetic", "vCPU_hours": 3.8, "longest_run": "Our DFT code, RPBE single point with band energies (46 atoms, 5×5×5 k-mesh, bands at 71 k-points, spin-polarised): 2.8 min on 16 vCPUs (Intel Xeon)"}, {"method": "PBEsol, at 300 K with vibrations, on the crystal relaxed again in that", "program": "Our DFT code; the learned potential PET-OMat", "relaxed_again_from": "r²SCAN+U", "calculation": "quasi-harmonic phonons", "magnetic_order_of_its_ground_state": "antiferromagnetic", "notes": ["Learned potentials only chose its wavevectors and screened its stability."], "values": {"volume": 12.17}, "details": {"volume": "and 12.06 without them"}, "vCPU_hours": 92, "longest_run": "Our DFT code, PBEsol single point (92 atoms, 24 k-points, spin-polarised): 4.5 min on 16 vCPUs (Intel Xeon)"}], "GGAs with dispersion forces": [{"method": "BEEF-vdW", "program": "VASP 6.6.1", "values": {"volume": 12.66, "a": 8.351}, "magnetic_order": "antiferromagnetic"}, {"method": "optB86b-vdW", "program": "VASP 6.6.1", "values": {"volume": 12.26, "a": 8.263}, "magnetic_order": "antiferromagnetic"}, {"method": "optB88-vdW", "program": "VASP 6.6.1", "values": {"volume": 12.33, "a": 8.278}, "magnetic_order": "antiferromagnetic"}, {"method": "PBE+D3", "program": "our DFT code", "caution": "Some of these results are doubtful; see the notes after them.", "values": {"volume": 12.17, "a": 8.241}, "magnetic_order": "antiferromagnetic", "vCPU_hours": 4.3, "longest_run": "Our DFT code, PBE+D3 single point with band energies (46 atoms, 5×5×5 k-mesh, bands at 71 k-points, spin-polarised): 2.4 min on 16 vCPUs (AMD EPYC)"}, {"method": "rev-vdW-DF2", "program": "VASP 6.6.1", "values": {"volume": 12.28, "a": 8.267}, "magnetic_order": "antiferromagnetic"}, {"method": "revPBE+D3", "program": "our DFT code", "caution": "Some of these results are doubtful; see the notes after them.", "values": {"volume": 12.17, "a": 8.241}, "magnetic_order": "antiferromagnetic", "vCPU_hours": 4.2, "longest_run": "Our DFT code, revPBE+D3 single point with band energies (46 atoms, 5×5×5 k-mesh, bands at 71 k-points, spin-polarised): 3.1 min on 16 vCPUs (Intel Xeon)"}, {"method": "rVV10", "program": "VASP 6.6.1", "values": {"volume": 12.46, "a": 8.306}, "magnetic_order": "antiferromagnetic"}, {"method": "vdW-DF-cx", "program": "VASP 6.6.1", "values": {"volume": 12.22, "a": 8.254}, "magnetic_order": "antiferromagnetic"}, {"method": "vdW-DF2", "program": "VASP 6.6.1", "values": {"volume": 12.86, "a": 8.395}, "magnetic_order": "antiferromagnetic"}, {"method": "vdW-DF3-opt2", "program": "VASP 6.6.1", "values": {"volume": 12.22, "a": 8.252}, "magnetic_order": "antiferromagnetic"}], "meta-GGAs": [{"method": "LAK", "program": "VASP 6.6.1", "values": {"volume": 12.44, "a": 8.302}, "magnetic_order": "antiferromagnetic"}, {"method": "MS2", "program": "VASP 6.6.1", "values": {"volume": 12.22, "a": 8.253}, "magnetic_order": "antiferromagnetic"}, {"method": "revTPSS", "program": "VASP 6.6.1", "values": {"volume": 12.37, "a": 8.286}, "magnetic_order": "antiferromagnetic"}, {"method": "r²SCAN", "program": "our DFT code", "values": {"volume": 12.24, "a": 8.259}, "magnetic_order": "antiferromagnetic", "vCPU_hours": 4.8, "longest_run": "Our DFT code, r²SCAN single point with band energies (46 atoms, 5×5×5 k-mesh, bands at 71 k-points, spin-polarised): 3.2 min on 16 vCPUs (Intel Xeon)"}, {"method": "r²SCAN", "program": "VASP 6.6.1", "values": {"volume": 12.27, "a": 8.264}, "magnetic_order": "antiferromagnetic"}, {"method": "r²SCAN+D3", "program": "our DFT code", "caution": "Some of these results are doubtful; see the notes after them.", "values": {"volume": 12.12, "a": 8.23}, "magnetic_order": "antiferromagnetic", "vCPU_hours": 4.7, "longest_run": "Our DFT code, r²SCAN+D3 single point with band energies (46 atoms, 5×5×5 k-mesh, bands at 71 k-points, spin-polarised): 4.0 min on 16 vCPUs (AMD EPYC)"}, {"method": "r²SCAN+D4", "program": "our DFT code", "values": {"volume": 12.14, "a": 8.235}, "magnetic_order": "antiferromagnetic", "vCPU_hours": 4.1, "longest_run": "Our DFT code, r²SCAN+D4 single point with band energies (46 atoms, 5×5×5 k-mesh, bands at 71 k-points, spin-polarised): 2.4 min on 16 vCPUs (Intel Xeon)"}, {"method": "r²SCAN+rVV10", "program": "our DFT code", "values": {"volume": 12.15, "a": 8.237}, "magnetic_order": "antiferromagnetic", "vCPU_hours": 4.7, "longest_run": "Our DFT code, r²SCAN+rVV10 single point with band energies (46 atoms, 5×5×5 k-mesh, bands at 26 k-points, spin-polarised): 2.0 min on 16 vCPUs (Intel Xeon)"}, {"method": "SCAN", "program": "VASP 6.6.1", "values": {"volume": 12.15, "a": 8.238}, "magnetic_order": "antiferromagnetic"}], "functionals with a Hubbard U": [{"method": "PBE+U", "program": "our DFT code", "values": {"volume": 12.82, "a": 8.385}, "magnetic_order": "antiferromagnetic", "vCPU_hours": 4.5, "longest_run": "Our DFT code, PBE+U single point with band energies (46 atoms, 5×5×5 k-mesh, bands at 71 k-points, spin-polarised): 2.7 min on 16 vCPUs (Intel Xeon)"}, {"method": "r²SCAN+U", "program": "our DFT code", "values": {"volume": 12.41, "a": 8.296}, "magnetic_order": "antiferromagnetic", "vCPU_hours": 4.7, "longest_run": "Our DFT code, r²SCAN+U single point (46 atoms, 5×5×5 k-mesh, spin-polarised): 2.9 min on 16 vCPUs (Intel Xeon)"}, {"method": "r²SCAN+U, at 300 K with vibrations", "program": "Our DFT code; the learned potential PET-OMat", "structure_from": "r²SCAN+U", "calculation": "quasi-harmonic phonons", "magnetic_order_of_its_ground_state": "antiferromagnetic", "notes": ["Learned potentials only chose its wavevectors and screened its stability."], "values": {"volume": 12.52}, "details": {"volume": "and 12.41 without them"}, "vCPU_hours": 61, "longest_run": "Our DFT code, r²SCAN+U single point (92 atoms, 8 k-points, spin-polarised): 3.6 min on 16 vCPUs (Intel Xeon)"}], "hybrid functionals": [{"method": "B3LYP", "program": "our DFT code", "values": {"volume": 12.55, "a": 8.327}, "magnetic_order": "antiferromagnetic", "vCPU_hours": 11, "longest_run": "Our DFT code, B3LYP single point (46 atoms, 2×2×2 k-mesh, spin-polarised): 11 min on 16 vCPUs (Intel Xeon)"}, {"method": "HSE06", "program": "our DFT code", "values": {"volume": 12.35, "a": 8.283}, "magnetic_order": "antiferromagnetic", "vCPU_hours": 9.7, "longest_run": "Our DFT code, HSE06 single point (46 atoms, 2×2×2 k-mesh, spin-polarised): 4.5 min on 16 vCPUs (AMD EPYC)"}, {"method": "HSE06+D3", "program": "our DFT code", "caution": "Some of these results are doubtful; see the notes after them.", "values": {"volume": 12.06, "a": 8.218}, "magnetic_order": "antiferromagnetic", "vCPU_hours": 9.1, "longest_run": "Our DFT code, HSE06+D3 single point (46 atoms, 2×2×2 k-mesh, spin-polarised): 5.3 min on 16 vCPUs (Intel Xeon)"}, {"method": "HSEsol", "program": "our DFT code", "values": {"volume": 12.08, "a": 8.221}, "magnetic_order": "antiferromagnetic", "vCPU_hours": 19, "longest_run": "Our DFT code, HSEsol relaxation (46 atoms, 2×2×2 k-mesh, spin-polarised, 4 steps): 19 min on 16 vCPUs (Intel Xeon)"}, {"method": "PBE0", "program": "our DFT code", "values": {"volume": 12.34, "a": 8.281}, "magnetic_order": "antiferromagnetic", "vCPU_hours": 9.7, "longest_run": "Our DFT code, PBE0 single point (46 atoms, 2×2×2 k-mesh, spin-polarised): 7.2 min on 16 vCPUs (AMD EPYC)"}, {"method": "r²SCAN0", "program": "our DFT code", "values": {"volume": 12.22, "a": 8.252}, "magnetic_order": "antiferromagnetic", "vCPU_hours": 9.2, "longest_run": "Our DFT code, r²SCAN0 single point (46 atoms, 2×2×2 k-mesh, spin-polarised): 6.0 min on 16 vCPUs (Intel Xeon)"}, {"method": "r²SCANh", "program": "our DFT code", "values": {"volume": 12.24, "a": 8.256}, "magnetic_order": "antiferromagnetic", "vCPU_hours": 9.8, "longest_run": "Our DFT code, r²SCANh single point (46 atoms, 2×2×2 k-mesh, spin-polarised): 8.7 min on 16 vCPUs (Intel Xeon)"}]}, "without_a_value": [{"methods": ["OFR2 in VASP"], "why": "Our set-up doesn't run it."}, {"methods": ["AFQMC on the volume"], "why": "Our set-up doesn't run it: As it's set up here, AFQMC walks closed shells at one k-point, so it takes only an insulator without moments, and this crystal isn't one."}], "notes_on_the_results": {"notes_on_several_methods": [{"methods": ["PBE+D3", "revPBE+D3", "r²SCAN+D3", "HSE06+D3"], "note": "D3's coefficients change steeply with this crystal's size, which may have given it a false cell, energy, modulus or magnetic order."}]}}